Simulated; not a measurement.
{"formula": "SbSBr", "space_group": "Pnma", "property": "dielectric response", "method": {"name": "r²SCAN perturbation theory for the field, and r²SCAN+rVV10 finite displacements for the vibrations, at 0 K", "program": "dft", "known_error": "In our tests against measurements, in r²SCAN, electronic permittivities of main-group and closed-shell compounds were typically 4% too high (65 crystals), and static ones over 40 were from 6 to 130% too high, the largest worst (8, mostly measured at room temperature)."}, "notes": ["The indices and the reflectance, at normal incidence, hold well below the gap and above the vibrations, and the polarisability is by Clausius and Mossotti's relation. A single permittivity is a mean over directions, and the single index and the reflectance follow from the mean electronic permittivity. The principal indices are listed lowest first, and the birefringence is their spread.", "Tensors have x along a and y in the plane of a and b, and a Born tensor is that of the atom at its site's listed position, with a row for each direction of the field.", "The listed frequencies are harmonic, at Γ and transverse, with each degenerate set given once. Stability away from Γ wasn't calculated.", "The values leave out spin–orbit coupling.", "The remaining notes are on the crystal's structure and ground state.", "The gap in r²SCAN+rVV10 is typically 20 to 30% too narrow, by our tests."], "values": {"static_permittivity": 99.1, "electronic_permittivity": 7.51, "ionic_permittivity": 91.6, "refractive_index": 2.74, "principal_refractive_indices": [2.401, 2.668, 3.108], "birefringence": 0.707, "reflectance_below_the_gap": 0.217, "electronic_polarisability_Å3_per_formula_unit": 13.1, "static_permittivity_tensor": [[8.41, 0, 0], [0, 273, 0], [0, 0, 16.4]], "electronic_permittivity_tensor": [[5.77, 0, 0], [0, 9.66, 0], [0, 0, 7.12]], "born_charges_e": [{"site": "Sb", "mean": 4.05, "tensor": [[2.23, 0, 0.08], [0, 6.25, 0], [0.92, 0, 3.66]]}, {"site": "S", "mean": -1.96, "tensor": [[-0.93, 0, 0.06], [0, -3.18, 0], [0.79, 0, -1.76]]}, {"site": "Br", "mean": -2.09, "tensor": [[-1.3, 0, 0.62], [0, -3.06, 0], [0.92, 0, -1.9]]}], "infrared_active_frequencies_cm-1": [34, 45, 60, 78, 93, 131, 135, 197, 262, 271, 321, 325], "permittivity_that_each_adds": [86.3, 0.17, 1.46, 0.01, 0.4, 1.19, 0.19, 1.34, 0.29, 0.04, 0.13, 0.09], "other_optical_frequencies_cm-1": [24, 42, 47, 50, 59, 61, 79, 84, 89, 94, 121, 135, 147, 170, 196, 230, 232, 256, 264, 322, 326], "highest_polar_longitudinal_frequency_cm-1": 333}, "structure": {"cell": {"a": 8.332, "b": 3.948, "c": 9.774}, "sites": [["Sb", "4c", 0.1199, 0.25, 0.1331], ["S", "4c", 0.339, 0.25, 0.4531], ["Br", "4c", 0.013, 0.25, 0.6762]], "relaxed_in": "r²SCAN+rVV10", "starting_structure": "a calculated one from the Materials Project"}, "ground_state": {"method": "r²SCAN+rVV10", "program": "dft", "energy_above_hull_meV_per_atom": 0, "magnetic_order": "none"}, "notes_on_the_results": {"notes": ["Of the 91.6 that the ions add to the mean permittivity, 86.3 comes from the vibration at 34 cm⁻¹ (kinetic energy 54% Br and 44% Sb). The polar vibrations' mean frequency, weighted by what each adds and taken over inverse squares, is 35 cm⁻¹.", "The lowest optical vibration's kinetic energy is 93% Sb, and the highest one's 91% S.", "The structure's symmetry forbids piezoelectricity.", "The remaining notes are on the crystal's structure and ground state.", "The crystal's relaxation began in space group Pna2_1 with 12 atoms in the primitive cell, and ended within 0.03 Å of the higher symmetry of space group Pnma."]}, "run_times": {"this_property": ["r²SCAN+rVV10 finite-difference Γ-point phonons with their ground state (12 atoms, 60 k-points): 67 s on 16 vCPUs (Intel Xeon).", "r²SCAN DFPT permittivity and Born charges with their ground state (12 atoms, 60 k-points, further k-points of its own for the field's response): 19 s on 16 vCPUs (Intel Xeon).", "Together these used 23 vCPU-minutes."]}}